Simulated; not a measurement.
{"formula": "RhPd4Al5", "space_group": "P4/mmm", "property": "relaxed structure and formation energy", "method": {"name": "r²SCAN", "program": "dft", "known_error": "On alloys and other crystals with few anions or none in our tests, it missed measured formation enthalpies by 0.05 eV per atom and volumes by 1.5% on average. Its competing phases and elements may have used any of our builds. Put on one zero, their energies agreed within 0.13 meV per atom in nine of ten, but about one magnetic run in fifty ended in another state."}, "notes": ["A learned potential took the relaxation's first steps, and DFT finished it. No distortion of lower symmetry was looked for, except any that an order of spins or orbitals brings, so the crystal may be unstable against one.", "The hull is built from a list of measured and predicted phases of these elements, in the same method. Most of those were relaxed by a learned potential and then loosely by DFT, which in a few left the potential's cell as it was.", "In our tests the cohesive energies of 22 transition metals missed by 0.4 eV per atom on average, and a compound carries its elements' errors in proportion.", "The states at the Fermi level are averaged over about 0.1 eV.", "A label such as Pd1 counts that element's sites, in the structure's order.", "The formation energy is relative to fcc Rh, fcc Pd (ferromagnetic in r²SCAN, unlike the real metal; the moments lower that metal by about 10 meV per Pd atom) and fcc Al.", "Our list of phases has no other structure of this formula, so none was compared."], "values": {"formation_energy_eV_per_atom": -0.936, "energy_above_hull_meV_per_atom": 38, "cohesive_energy_eV_per_atom": 4.92, "band_gap_eV": 0.0, "states_at_fermi_level_per_eV_per_atom": 0.34, "unenhanced_sommerfeld_coefficient_mJ_per_K2_per_mol_of_atoms": 0.81, "density_g_per_cm3": 7.87, "volume_Å3_per_atom": 14.01, "magnetic_order": "none", "dimensions_of_bonding": 3, "is_polar": false, "nearest_neighbours_Å": {"Rh–Al": 2.6, "Pd–Al": 2.64}, "neighbours": {"Rh": "8 Al at 2.60 Å, 4 Rh at 3.01 Å and 2 Pd at 3.05 Å", "Pd1": "8 Al at 2.64 Å, 4 Pd at 3.01 Å and 1 Rh at 3.05 Å", "Pd2": "8 Al at 2.64 Å and 4 Pd at 3.01 Å", "Al1": "8 Pd at 2.64 Å and 4 Al at 3.01 Å", "Al2": "4 Rh at 2.60 Å, 4 Pd at 2.64 Å and 5 Al (1 at 2.98 and 4 at 3.01 Å)", "Al3": "8 Pd at 2.64 Å and 4 Al at 3.01 Å"}, "lowest_mixture_of_other_formulas": [{"formula": "PdAl", "space_group": "P2_13", "share_of_atoms": 0.8, "formation_energy_eV_per_atom": -0.926, "structure_is_from": "the Materials Project"}, {"formula": "RhAl", "space_group": "Pm-3m", "share_of_atoms": 0.2, "formation_energy_eV_per_atom": -1.167, "structure_is_from": "the Materials Project"}], "energy_above_that_mixture_meV_per_atom": 38}, "structure": {"cell": {"a": 3.011, "c": 15.451}, "sites": [["Rh", "1a", 0, 0, 0], ["Pd", "2g", 0, 0, 0.1972], ["Pd", "2g", 0, 0, 0.3992], ["Al", "1d", 0.5, 0.5, 0.5], ["Al", "2h", 0.5, 0.5, 0.0964], ["Al", "2h", 0.5, 0.5, 0.2985]], "relaxed_in": "r²SCAN", "before_relaxation": {"source": "a calculated one from the Alexandria database", "space_group": "P4/mmm", "cell": {"a": 3.046, "c": 15.453}, "sites": [["Rh", "1a", 0, 0, 0], ["Pd", "2g", 0, 0, 0.1978], ["Pd", "2g", 0, 0, 0.399], ["Al", "1d", 0.5, 0.5, 0.5], ["Al", "2h", 0.5, 0.5, 0.0968], ["Al", "2h", 0.5, 0.5, 0.2992]]}}, "notes_on_the_results": {"notes": ["No lower state came from starting with parallel or opposed spins."]}, "run_times": {"relaxation_and_ground_state": ["The learned potential PET-MAD, first guess at the structure, which DFT may not use (10 atoms): 12 s on 4 vCPUs (AMD EPYC).", "r²SCAN single point, 6 runs (10 atoms): from 11 s (64 k-points, spin-polarised) to 23 s (676 k-points) on 4 vCPUs, summing to 98 s.", "r²SCAN single point, 4 runs (20 atoms, 144 k-points, spin-polarised, light settings): 10 to 12 s each on 16 vCPUs (AMD EPYC), summing to 44 s.", "r²SCAN relaxation (10 atoms, 288 k-points, 7 steps): 39 s on 4 vCPUs (Intel Xeon).", "r²SCAN relaxation (10 atoms, 676 k-points, 7 steps): 15 s on 16 vCPUs (AMD EPYC).", "r²SCAN single point with band energies (10 atoms, 324 k-points, bands at 169 k-points): 9 s on 16 vCPUs (AMD EPYC).", "Together these used 28 vCPU-minutes."]}}